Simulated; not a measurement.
{"defect": "a dangling bond on Si, backed by two Si and one Ge", "passivant": "H", "place": "0.5 Å into the Si₀.₇₅Ge₀.₂₅ from interface 1, the upper (001) face of Si₀.₇₅Ge₀.₂₅ under SiO₂", "stack": "HfO₂/SiO₂ on Si₀.₇₅Ge₀.₂₅(001)", "series": ["one dangling bond's passivants (at H104, a dangling bond on Si, backed by two Si and one Ge) in a stack of HfO₂/SiO₂ on Si₀.₇₅Ge₀.₂₅(001), by the passivant", "H on the dangling bonds in a stack of HfO₂/SiO₂ on Si₀.₇₅Ge₀.₂₅(001)", "H, at the dangling bond that H104 leaves in a stack of HfO₂/SiO₂ on Si(001), and in stacks of the same bonding, by the channel's share of Ge"], "model": "The clean cell has 289 atoms and is 10.9 × 10.9 Å in the plane. It repeats 16 Å of Si₀.₇₅Ge₀.₂₅, 6 Å of amorphous SiO₂, 10 Å of amorphous HfO₂ and 6 Å of amorphous SiO₂, with no vacuum. The cell is a periodic stack of 16 Å of Si₀.₇₅Ge₀.₂₅(001), at Si's r²SCAN lattice in the plane, and 10 Å of amorphous HfO₂, of about 9.5 g/cm³, with 6 Å of amorphous SiO₂ between them on each side. The alloy is ordered, and its outermost plane on each face is all Si. The channel's two faces have 24 Si–O and 4 Si–H bonds, and 2 Si–Si between their own atoms. The film has just enough oxygen to close every shell. The learned potentials NEP89 and PET-MAD melted the film and cooled it over about 160 ps, with restraints that kept the faces' chosen bonds, the layers and a small dipole, and kept it from crystallising. It was chosen from several such quenches for a clean gap and a weak field in the channel, in r²SCAN, as HfO₂/SiO₂ on Si(001), whose elements were then changed. r²SCAN made and undid 12 defects in it, to let it settle, and relaxed its atoms and its period. A real interface has many local structures, and this is only one model.", "method": "Plane-wave PAW DFT in our DFT code, with waves that fade out about a cutoff of 510 eV and end at 561, the one k-point (¼, ¼, ¼) and 0.01 eV of Gaussian smearing. The meta-GGA r²SCAN and the screened hybrid HSE06 each relaxed all the atoms, at a fixed lattice. The learned potential PET-MAD, which knows no charge, relaxed 11 starts of the bare defect and 13 with the passivant, and proposed their forms. Rough neutral single points, and then the relaxed states' orbitals, suggested which charges could be stable with the Fermi level between about -1.6 and 2.5 eV on HSE06's scale below. No charge past ±4 was tried, nor past ±2 in a cell that differs from the clean one only by an O atom or an added H. r²SCAN relaxed the likeliest forms, and any that were built by rule, with the charge +1, 0 or −1 when bare and 0 with the passivant. In each charge that the passivated one held, it also relaxed any new form among the lowest two that another learned potential found from those forms and 32 or more distortions. HSE06 relaxed the lowest of them, and further starts. Each charge's lowest state was then solved again with a free spin and a search for lower electronic states. A charge counts only if it stays at the defect, and its periodic images are removed by this study's own solution of Komsa and Pasquarello's model for layered dielectrics. The single points are only of the charges that HSE06 holds. So small a cell can't show a shallow level. A layer's band edges are calculated apart, in the same functional on a k-mesh, and lined up by the potential at its inner atoms. They are the bulk material's, and lack a thin layer's confinement, though a monolayer's are those of the lone sheet. A crystal's have r²SCAN's shift from spin–orbit coupling, which nothing else has, and a glass's lie in the tails of its bands. No energy has vibrations or temperature.", "known_errors": "Against 10 measured activation energies of H₂'s reaction with dangling bonds and of the H's loss, with zero-point terms, HSE06 was 0.35 eV off on average (16% of their size). That missed our marks, but beat predicting no change between like cases. The others' mean misses were: HISS 0.36 eV (17%), r²SCAN 0.39 eV (18%). At the Si and Ge of a channel, its barriers counted from H₂ in the gas were on average 0.33 eV too low (21%), and its energies to free an H atom 0.48 eV too high (18%). Some of the measured barriers count from H₂ dissolved in the oxide, which could move that first error by 0.1 eV (6%) either way. Those are all in Si, SiGe, SiC or SiO₂, and no other material's, passivant's or step's energy was checked. r²SCAN's anharmonic X–H stretches were on average 2.6% from 12 measured ones, some of them on free surfaces. That failed our check, as it did no better between like cases than predicting no change. Against 10 measured levels of dangling bonds at Si and SiC under SiO₂, HSE06 was 0.58 eV off on average (28% of the gap). That failed our check, as it did no better between like cases than predicting no change. On Si its +1/0 levels were on average 0.31 eV too low (28%), and its 0/−1 levels 0.13 eV too high (12%). On SiC those of a C adatom over a second-layer C, which may not be the measured centre, were 2.01 eV too high (62%). Against 46 measured levels of main-group defects in bulk crystals, placed in the middle of such stacks' channels, HSE06 gave a value for 43, and was 0.13 eV off on average (7% of the gap). That missed our marks, but beat predicting no change between like cases. Against 24 measured levels of transition metals placed likewise, HSE06 was 0.18 eV off on average (13% of the gap). That passed our check. Against 9 measured levels in insulators, which are less surely assigned, HSE06 gave a value for 7, and was 0.54 eV off on average (8% of the insulator's calculated gap), mostly too low. That missed our marks, but beat predicting no change between like cases. Against 36 measured valence offsets at insulators, HSE06 was 0.73 eV off on average (36% of their size), mostly too low. That missed our marks, but beat predicting no change between like cases. HSE06's isotropic hyperfine couplings were a median of 22% from 9 measured ones. That missed our marks, but beat predicting no change between like cases. This stack's HSE06 barrier for holes from amorphous HfO₂ into amorphous SiO₂, as a mean over its interfaces, is 0.54 eV (53%) under the median of 2 laboratories' measurements. A 4×4 k-mesh moved r²SCAN's formation energies of seven defects by up to 0.03 eV (about 1%) in a stack on Si that is 12 Å wide, and a Si vacancy's by 0.18 eV (about 5%) in one of 11 Å. The search for forms had one round unless the method says two, and it can miss a lower one, above all in a glass. After one round, a harder search put some charge over 0.1 eV lower in r²SCAN in 18 of 70 random defects, by 0.55 eV on average (19% of those formation energies) and up to 1.3. After two, a third round did so in 8 of 50 others, by 0.47 eV on average (23% of those formation energies) and up to 1.0. A state with fewer than two unpaired electrons had our DFT code's light search for lower electronic states, and its standard one lowered none of 180 such states. In 139 defects, VASP's r²SCAN levels on the same structures differed by 0.02 eV on average (0.8% of the first layer's HSE06 gap). In 73 cases drawn at random, a wider search from another seed found a passivated form over 0.1 eV lower in r²SCAN for 21, by up to 3.44 eV (74% of its binding energy). In 69 cases, VASP's r²SCAN binding energy on the same structures differed by 0.03 eV on average (0.5%).", "notes": ["The passivated site is the clean stack's own, which was built round this H.", "In each charge the search preferred forms in which the passivant stays as a cap on that atom. One with other bonds can be lower.", "The lone interstitial: In HSE06's charge +1 it brings the new bonds Si39–H290 and Si47–H290. In HSE06's charge −1 it brings the new bond Si52–H290.", "Bare: At a level outside the gap of Si₀.₇₅Ge₀.₂₅, one of the two charges would in time give its carrier to those bands. It stays at the defect here, since this thin cell's gap is wider or its own atoms hold it.", "With the passivant: No other charge was run, as no form had an orbital at the defect that could take one in that range. This cell can't show a shallow level.", "With the passivant: The defect may have further levels in its own layer's wider gap, since a charge whose orbital lies in the bands of Si₀.₇₅Ge₀.₂₅ can't be kept on it here."], "conventions": "Edges, levels and orbitals count from each functional's own valence edge of Si₀.₇₅Ge₀.₂₅, where that layer comes nearest to the bare defect, though a lone interstitial inside that layer counts from the edge at its own place. A built-in field makes that edge vary with depth, which moves any energy that changes the charge. A binding energy is what it takes to remove the passivant, and a reaction energy is negative where passivation gives energy off. An energy at an edge or at mid-gap has the Fermi level there in Si₀.₇₅Ge₀.₂₅, and each defect in its lowest held charge. Atoms keep their numbers in the clean stack, added ones follow those, and z runs across the layers. Each near atom is at its periodic image nearest the defect, so a bond may cross the cell's edge. An IAO charge is an atom's charge in our DFT code's intrinsic atomic orbitals.", "band_edges_eV": {"HSE06": {"Si₀.₇₅Ge₀.₂₅": {"valence": 0.0, "conduction": 0.91}, "amorphous SiO₂": {"valence": -4.22, "conduction": 3.26}, "amorphous HfO₂": {"valence": -3.46, "conduction": 2.1}}, "HISS": {"Si₀.₇₅Ge₀.₂₅": {"valence": 0.0, "conduction": 1.17}, "amorphous SiO₂": {"valence": -4.73, "conduction": 3.81}, "amorphous HfO₂": {"valence": -3.91, "conduction": 2.45}}, "TASK": {"Si₀.₇₅Ge₀.₂₅": {"valence": 0.0, "conduction": 0.84}, "amorphous SiO₂": {"valence": -3.99, "conduction": 4.51}, "amorphous HfO₂": {"valence": -3.18, "conduction": 2.13}}, "r²SCAN": {"Si₀.₇₅Ge₀.₂₅": {"valence": 0.0, "conduction": 0.57}, "amorphous SiO₂": {"valence": -3.6, "conduction": 2.76}, "amorphous HfO₂": {"valence": -2.92, "conduction": 1.53}}, "G₀W₀ from HSE06, in the bulk crystal, on HSE06's scale, with no like correction to the defect's levels": {"known_error": "G₀W₀'s edges aren't shown to be better than the hybrids'. It has no vertex terms or vibrations, its gap of Si is 1.41 eV, or 26% over the 1.12 measured at room temperature, and a start from r²SCAN made seven crystals' gaps 6 to 15% narrower.", "Si₀.₇₅Ge₀.₂₅": {"valence": -0.55, "conduction": 0.63}}}, "binding_energy_eV": {"against a free H atom": {"with both in charge 0": {"HSE06": 3.46, "HISS": 3.52, "r²SCAN": 3.47}, "at the valence edge": {"HSE06": 3.46, "HISS": 3.52, "r²SCAN": 3.47}, "at mid-gap": {"HSE06": 3.46, "HISS": 3.52, "r²SCAN": 3.47}, "at the conduction edge": {"HSE06": 3.12, "HISS": 3.24, "r²SCAN": 3.24}}, "against interstitial H, as found at one place 6.6 Å into the Si₀.₇₅Ge₀.₂₅": {"at the valence edge, where HSE06 gives that the charge +1": {"HSE06": 2.27, "r²SCAN": 2.38}, "at mid-gap, where HSE06 gives that the charge +1": {"HSE06": 2.72, "r²SCAN": 2.66}, "at the conduction edge, where HSE06 gives that the charge −1": {"HSE06": 2.01, "r²SCAN": 2.17}}}, "reaction_energy_at_mid-gap_eV": {"exchanging atoms with H₂ molecules": {"HSE06": -1.2, "HISS": -1.26, "r²SCAN": -1.14}}, "effect on the gap of Si₀.₇₅Ge₀.₂₅": {"bare, it has a deep level in the gap; with the passivant, it is neutral across the gap": ["HSE06", "HISS", "r²SCAN"]}, "lowest_held_charges_as_the_Fermi_level_rises_through_that_gap": {"bare": {"HSE06": ["0", "−1"], "HISS": ["0", "−1"], "TASK": ["0", "−1"], "r²SCAN": ["0", "−1"]}, "passivated": {"HSE06": ["0"], "HISS": ["0"], "r²SCAN": ["0"]}}, "charge_transition_levels_eV": {"bare": {"+1/0": {"HSE06": -0.08, "HISS": -0.05, "TASK": -0.45, "r²SCAN": -0.27}, "0/−1": {"HSE06": 0.57, "HISS": 0.9, "TASK": 0.31, "r²SCAN": 0.34}}, "passivated": "No deep level was found."}, "agreement_of_the_functionals": {"spread_of_the_binding_energy_at_mid-gap": "0.06 eV, or 2% of HSE06's binding energy", "all_give_the_reaction_with_the_elements_one_sign": true, "all_give_one_effect_on_the_gap": true}, "bare_at_mid-gap_in_HSE06": [{"charge": "0", "net_spin_moment_mu_B": 1, "atoms": [{"atom": "Si93", "bonds_angstrom": {"Si82": 2.346, "Ge87": 2.401, "Si92": 2.421}, "bond_angles_degrees": [106.7, 109.2, 112.4], "iao_charge": -0.02, "iao_charge_in_the_clean_stack": 0.09}], "largest_move_of_a_host_atom_angstrom": {"within 5 Å": 0.06, "beyond": 0.01}, "hirshfeld_spins": {"Si93": 0.59}, "hyperfine_couplings_MHz": [{"atom": "Si93", "isotope": "Si-29", "isotropic": -286.3, "principal_values": [-421.9, -219.5, -217.4]}, {"atom": "Si92", "isotope": "Si-29", "isotropic": -21.7, "principal_values": [-32.9, -17.0, -15.1]}, {"atom": "Ge79", "isotope": "Ge-73", "isotropic": -24.8, "principal_values": [-27.2, -24.0, -23.1]}, {"atom": "Ge74", "isotope": "Ge-73", "isotropic": -18.1, "principal_values": [-21.0, -16.9, -16.5]}], "localised_orbitals": [{"eV": -0.47, "spin": "up", "filling": 1.0, "share_on_the_near_atoms": 0.48, "largest_shares": {"Si93": 0.22, "Ge79": 0.04, "Si71": 0.04, "Ge87": 0.04}}, {"eV": 0.95, "spin": "down", "filling": 0.0, "share_on_the_near_atoms": 0.72, "largest_shares": {"Si93": 0.4, "Si92": 0.06}}], "included_correction_for_periodic_images_eV": 0.0}], "passivated_in_HSE06": [{"charge": "0", "net_spin_moment_mu_B": 0, "atoms": [{"atom": "Si93", "bonds_angstrom": {"H104": 1.491, "Si82": 2.362, "Ge87": 2.412, "Si92": 2.435}, "bond_angles_degrees": [105.4, 108.1, 109.2, 110.3, 111.0, 112.6], "iao_charge": 0.09, "iao_charge_in_the_clean_stack": 0.09}, {"atom": "H104", "bonds_angstrom": {"Si93": 1.491}, "iao_charge": -0.06, "iao_charge_in_the_clean_stack": -0.06}], "distances_across_the_defect_angstrom": {"Si93–H104": 1.49}, "largest_move_of_a_host_atom_angstrom": {"within 5 Å": 0.0, "beyond": 0.0}, "included_correction_for_periodic_images_eV": 0.0, "near_atoms_angstrom": {"Si93": [-0.12, -0.21, -0.7], "H104": [0.12, 0.21, 0.7], "Si82": [-0.89, 1.59, -2.02], "Si92": [-1.91, -1.86, -0.75], "Ge87": [1.86, -1.11, -1.75], "O103": [-2.69, -1.97, 0.72], "Si90": [-2.53, 2.76, -0.87], "O105": [2.99, 2.46, 0.56], "O98": [-3.61, 1.63, -0.37], "Ge79": [0.51, -2.44, -3.34], "O289": [2.3, 1.75, 3.02], "O214": [-3.21, -0.36, 2.73], "Ge74": [-2.21, 0.37, -3.59], "O120": [-2.5, 2.17, 2.66], "Si84": [-0.93, -3.72, -1.91], "Si83": [-3.53, -1.04, -2.23], "O201": [1.49, -0.55, 4.04], "O220": [1.3, 3.8, 1.97], "Si251": [2.69, 2.97, 2.06]}}], "hydrogen's_vibrations_in_r²SCAN": {"charge": "0", "stretches_with_only_that_bond's_atoms_moving_per_cm": [{"bond": "Si93–H104", "length_angstrom": 1.492, "with_H": {"harmonic": 2162, "anharmonic_fundamental": 2092}, "with_D": {"harmonic": 1556, "anharmonic_fundamental": 1519}}], "harmonic_modes_of_its_H_with_all_other_atoms_held_per_cm": [588, 598, 2127], "their_zero_point_energy_eV": {"H": 0.205, "D": 0.145}}, "run_times": ["r²SCAN relaxation in our DFT code, 24 runs (288 to 290 atoms): 117 to 849 s each on 16 vCPUs (AMD EPYC, Intel Xeon).", "search of the defect's forms with the learned potential PET-MAD, 4 runs (288 to 290 atoms): 229 to 615 s each on 16 vCPUs (AMD EPYC, Intel Xeon).", "r²SCAN single point with a search for lower states in our DFT code, 8 runs (288 to 290 atoms): 213 to 723 s each on 32 vCPUs (AMD EPYC, Intel Xeon).", "r²SCAN rough single points on the proposed forms in our DFT code, 7 runs (288 to 290 atoms): 116 to 343 s each on 16 vCPUs (AMD EPYC, Intel Xeon).", "r²SCAN relaxation in our DFT code, 9 runs (288 to 290 atoms): 204 to 592 s each on 32 vCPUs (AMD EPYC).", "HSE06 relaxation in our DFT code, 2 runs (289 atoms): 642 to 815 s each on 32 vCPUs (AMD EPYC, Intel Xeon).", "HSE06 single point with a search for lower states in our DFT code, 6 runs (288 to 290 atoms): 69 to 87 s each on one H200.", "HSE06 relaxation in our DFT code, 6 runs (288 to 290 atoms): 25 to 40 s each on one H200.", "HISS single point with a search for lower states in our DFT code, 3 runs (288 atoms): 90 to 106 s each on one H200.", "HISS single point with a search for lower states in our DFT code (289 atoms): 105 s on one H100.", "TASK single point with a search for lower states in our DFT code, 4 runs (288 to 289 atoms): 205 to 463 s each on 32 vCPUs (AMD EPYC).", "relaxations with a learned potential, and not DFT, 7 runs (289 to 290 atoms): 5 to 12 s each on one shared H100.", "HSE06 single point with a search for lower states in our DFT code (289 atoms): 3,443 s on 60 vCPUs (Intel Xeon).", "HISS single point with a search for lower states in our DFT code (289 atoms): 6,347 s on 60 vCPUs (Intel Xeon).", "r²SCAN displacements of hydrogen in our DFT code (289 atoms): 1,031 s on 16 vCPUs (Intel Xeon).", "HSE06 relaxation in our DFT code, 2 runs (290 atoms): 40 to 46 s each on one H100.", "HSE06 single point with a search for lower states in our DFT code (290 atoms): 86 s on one H100."]}